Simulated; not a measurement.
{"formula": "InTaO3", "space_group": "C2/m", "property": "effective masses", "method": {"name": "r²SCAN without spin–orbit coupling or phonons, as the bare bands' conductivity masses, averaged over each edge's carriers at 300 K", "program": "The DFT code and BoltzTraP2 26.3.1", "known_error": "In our tests against HSE06 with spin–orbit coupling, r²SCAN's mean masses were 8% off for the electrons of 12 semiconductors and 13% off for the holes of nine, which were mostly too light."}, "notes": ["A carrier's mass is the harmonic mean over directions.", "The distance to the next band is the least at one k-point, among the states within 0.1 eV of the edge.", "Coordinates of k are in the reciprocal axes of the conventional cell.", "The remaining notes are on the crystal's structure and ground state.", "The gap of an oxide of Zn, Cd, In or tetravalent Sn in r²SCAN is often half the real one."], "structure": {"cell": {"a": 9.548, "b": 8.367, "c": 8.643, "beta": 100.04}, "sites": [["In", "4g", 0, 0.2198, 0], ["In", "4i", 0.2623, 0, 0.7555], ["Ta", "4h", 0, 0.2975, 0.5], ["Ta", "4i", 0.233, 0, 0.3143], ["O", "4i", 0.125, 0, 0.1135], ["O", "4i", 0.3793, 0, 0.5507], ["O", "8j", 0.1166, 0.1585, 0.41], ["O", "8j", 0.132, 0.3294, 0.7024]], "relaxed_in": "r²SCAN", "starting_structure": "a calculated one from the Open Quantum Materials Database"}, "values": {"electron_mass_mₑ": 0.67, "electron_masses_by_direction_mₑ": {"along a": 0.53, "along b": 0.71, "normal to the ab plane": 0.83}, "electron_density_of_states_mass_mₑ": 1.0, "effective_density_of_conduction_states_at_300_K_per_cm3": 2.6e+19, "conduction_bottom_at": "near k = (0, 0.45, 0.49)", "distance_to_the_next_conduction_band_eV": 0.4, "hole_mass_mₑ": 2.3, "hole_masses_by_direction_mₑ": {"along b": 1.2, "at 2° from the normal to the bc plane": 2.7, "at 2° from c": 7.6}, "hole_density_of_states_mass_mₑ": 4.8, "effective_density_of_valence_states_at_300_K_per_cm3": 2.6e+20, "valence_top_at": "near k = (0, 0.25, 0.5)", "distance_to_the_next_valence_band_eV": 0.2}, "ground_state": {"method": "r²SCAN", "program": "dft", "energy_above_hull_meV_per_atom": 79, "magnetic_order": "none"}, "run_times": {"this_property": ["r²SCAN single point with band energies, 5 runs (20 atoms, 30 k-points): from 9 s (bands at 54 k-points) to 38 s (bands at 255 k-points) on 16 vCPUs (AMD EPYC), summing to 1.9 min.", "r²SCAN single point with band energies (20 atoms, 30 k-points, bands at 2 k-points): 9 s on 4 vCPUs (AMD EPYC).", "BoltzTraP2, band interpolation and Boltzmann transport (20 atoms, 4 bands, 552 irreducible k-points): 5 s on 4 vCPUs (Intel Xeon).", "Together these used 31 vCPU-minutes."]}}